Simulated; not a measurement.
{"formula": "Ni7Si", "space_group": "Fm-3m", "property": "core-level shift in X-ray photoemission", "of": {"line": "Ni 2p", "reference": "NiAl, in space group 221"}, "method": {"name": "r²SCAN without spin–orbit coupling, with a core electron lifted to the Fermi level on one atom in a supercell of 64 atoms, and the valence electrons relaxed (ΔSCF). Our own script subtracts the reference crystal's result", "program": "VASP 6.6.1", "known_error": "Our only tests on magnets were ten lines of Fe, Co, Ni, NiO, Co₃Sn₂S₂, CuBi₂O₄ and VN (to which r²SCAN gives moments), of which divalent Cu's lay 1.5 eV below the measured one, and the others from 0.7 below to 0.4 above, while in ionic oxides without moments most lines were about 1 eV too high."}, "notes": ["The sites of Ni are numbered as the structure lists them, and a value without a site is the mean over its atoms.", "A positive shift is a higher binding energy than the reference's. The initial-state part is from the level's depth in the ground state, and the screening part is positive where the hole is screened less well than in the reference. Satellites, vibrations and surfaces are left out.", "The level's depth is from the crystal's own cell, and the screening part from two runs of the supercell with the same settings, with the hole and without. There the hole's atom is a species of its own, and the others may have softer PAW files.", "The reference was calculated at its measured structure.", "The remaining notes are on the crystal's structure and ground state.", "r²SCAN can give a metal moments that are too large, or that the real one lacks, and can choose the wrong order."], "structure": {"cell": {"a": 6.95}, "sites": [["Ni", "4a", 0, 0, 0], ["Ni", "24d", 0, 0.25, 0.25], ["Si", "4b", 0.5, 0.5, 0.5]], "relaxed_in": "r²SCAN", "starting_structure": "a calculated one from the Alexandria database"}, "values": {"binding_energy_from_the_fermi_level_eV": 852.33, "binding_energy_shift_eV": -0.47, "initial_state_part_eV": 0.07, "screening_part_eV": -0.54, "binding_energy_from_the_fermi_level_by_site_eV": {"Ni1": 852.18, "Ni2": 852.35}, "binding_energy_shift_by_site_eV": {"Ni1": -0.62, "Ni2": -0.45}, "initial_state_part_by_site_eV": {"Ni1": 0.09, "Ni2": 0.07}, "screening_part_by_site_eV": {"Ni1": -0.7, "Ni2": -0.52}, "counted_from": "the Fermi level", "reference_counted_from": "the Fermi level"}, "ground_state": {"method": "r²SCAN", "program": "our DFT code", "energy_above_hull_meV_per_atom": 20, "magnetic_order": "ferromagnetic"}, "notes_on_the_results": {"notes": ["The spins were started in the crystal's ferromagnetic order. The reference, NiAl, is calculated with no moments allowed, so any shift includes what the moments themselves do. The calculated moment on Ni, if it is real, would split the line into a multiplet. That is left out, since the level is averaged over both spins, so a spectrum's tallest peak may lie elsewhere. The hole changes its atom's valence moment from 0.8 to 0.1 μB at Ni1 and from 0.5 to 0.0 μB at Ni2. A real line then has satellites, and this is the energy of its best screened part."]}, "run_times": {"this_property": ["VASP, r²SCAN ground state with its core levels, 2 runs: 33 s (2 atoms, 8,788 k-points) and 2.6 min (8 atoms, 1,024 k-points, spin-polarised) on 16 vCPUs.", "VASP, r²SCAN ΔSCF core-level binding energy from a ground state and a core-hole run, 3 runs (4×4×4 k-mesh): from 3.7 min (32 atoms) to 2.8 h (64 atoms, spin-polarised) on 16 vCPUs, summing to 5.4 h.", "Together these used 86 vCPU-hours.", "Its runs, timed or not, include those on its reference."]}}